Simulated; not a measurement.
{"step": "AlH* → Al* + H*", "face": "Mo(110)", "about": "Part of a network of reactions for the thermal atomic layer deposition of Mo on itself. The slab was cut from the crystal at rev-vdW-DF2's lattice (a = 3.149 Å), and is 6.7 Å thick, with its lowest 50% of atoms held. In rev-vdW-DF2's tests of this slab with Cl, CO and an adatom, a finer k-mesh than the energies' moved an energy of adsorption by up to 0.03 eV (1.5%), a wider cell (where the site was the same) by 0.02 eV (0.8%), and more held layers by 0.02 eV (0.9%), where the percentages are of those energies' mean size. ", "method": "Plane-wave PAW DFT in our DFT code. rev-vdW-DF2 made the structures and vibrations, from starts that learned potentials proposed, and r²SCAN+rVV10, optB88-vdW and RPBE are single points on those structures. optB88-vdW is close kin to rev-vdW-DF2, so their agreement shows little, and RPBE has no dispersion, so it binds large fragments too weakly. A star marks what is adsorbed. Each fragment is alone in its cell on a clean face, where a film that grows is crowded and rough. Energies are electronic, with no zero-point energy unless they say so. The slab is Mo64, with its lowest 32 atoms held, in a cell of 1.12 nm² by 22.5 Å, with a dipole correction. Its k-mesh is 2×2 shifted for structures and 3×3 for energies, which are extrapolated from a Gaussian smearing of 0.2 eV. Each energy had a search for lower electronic states. rev-vdW-DF2's also tested for a magnet, and the other methods have spin only where it found one. Wavenumbers are with the slab held still, so by the reduced mass the stretch of a bond to one of its atoms is too low, by up to about half where that atom is much the lighter. Reactants and products are each at their lowest found, and apart, from runs that aren't among those timed here. Atoms count as bonded within 1.22 times the sum of their covalent radii plus 0.1 Å, and hollows of different stacking aren't told apart.", "search": "The learned potential PET-MAD began 18 scans and 40 guesses with the bonds half made, and refined the lowest, which it also tried at 24 other places. Another learned potential climbed from 32 copies of the lowest tops. DFT tried 3 of the lowest paths, and a lower one may exist. Moves between sites and conformers are taken to be faster than the step. One calculator jumped between all these structures, which is the likely cause of any warning on its trajectory's energy.", "known_errors": ["Against 15 barriers of small molecules on Ru, Rh, Ir and NiAl, derived from measurements (three are those of functionals that match molecular beams, one of them RPBE), the mean absolute error was 0.41 eV (46% of the mean size) in rev-vdW-DF2, 0.50 (55%) in r²SCAN+rVV10, 0.35 (39%) in optB88-vdW and 0.16 (18%) in RPBE. On average rev-vdW-DF2 put the 7 from the gas 0.56 eV (77%) too low, the 5 splittings on the surface 0.29 eV (31%) too low and the 3 recombinations 0.28 eV (22%) too high. In rev-vdW-DF2, 29 differences between them of over 0.2 eV (0.87 on average) were 58% off, and 86% had the right sign. So rev-vdW-DF2 missed our pass mark (0.2 eV and 25%, with differences under 50% off and 85% right in sign). RPBE met it. Trends between faces are barely tested. No measured case had a halogen, a precursor or a large ligand, or was on Mo or a silicide.", "In all 26 whole reactions that were checked against tabulated enthalpies (of metal halides, carbonyls and RuO₄), all four methods put the way from the gaseous precursor to the film too far uphill, by a mean 1.6 to 1.9 eV a molecule (47% to 57% of the mean size). Their spread doesn't show this error, and how it's shared among the steps is unknown.", "A random 162 steps were searched again on PET-MAD alone, about three times as hard and from another seed. In rev-vdW-DF2 its top was over 0.1 eV lower (about 14% of a typical barrier) in 24, and that much higher in 11. Only 10 of the lower ones were converged saddles that lead to the products, and those were at most 0.5 eV lower.", "As a test of the program alone, VASP made r²SCAN+rVV10 single points on the same structures for 1099 steps of smaller fragments without spin. Its barriers differed from our DFT code's by a mean 0.004 eV (0.6% of their mean size), and by at most 0.03."], "outcome": "The top is a saddle that was converged on DFT's forces, with a negative curvature along its mode. DFT relaxations from its two sides gave the structures before and after it. Those could stop at 0.05 eV/Å, so either may be a shelf and no true minimum.", "top_above_the_reactants_eV": {"r²SCAN+rVV10": 0.17, "RPBE": 0.13}, "reaction_energy_eV": {"rev-vdW-DF2": -0.38, "r²SCAN+rVV10": -0.43, "optB88-vdW": -0.37, "RPBE": -0.37, "range": "0.06 eV, 15% of their mean size (0.06 eV without RPBE)", "signs": "agree"}, "rates": {"about": "By transition-state theory, at kT/h over the highest in free energy of the top and the two sides, with no tunnelling, diffusion or count of equivalent paths. Where two fragments meet, a constant is per site, and is to be multiplied by both coverages. The adsorbate's atoms vibrate harmonically on a rigid slab, with imaginary modes and those under 50 cm⁻¹ raised to that, which understates the entropy of what is loosely bound.", "°C": [200, 300, 400], "forward": {"rev-vdW-DF2_zero_point_change_to_the_top_eV": -0.04, "rev-vdW-DF2_prefactor_over_the_top_at_300_°C_per_s": "4.5e+12", "log10_rate_constant_per_s": {"rev-vdW-DF2": [11.4, 11.7, 11.9], "r²SCAN+rVV10": [11.2, 11.5, 11.7], "optB88-vdW": [11.5, 11.7, 11.9], "RPBE": [11.6, 11.8, 12.0], "range": [0.4, 0.3, 0.3], "range_without_RPBE": [0.3, 0.2, 0.2]}}, "backward": {"rev-vdW-DF2_zero_point_change_to_the_top_eV": -0.06, "rev-vdW-DF2_prefactor_over_the_top_at_300_°C_per_s": "1.6e+13", "log10_rate_constant_per_s": {"rev-vdW-DF2": [8.1, 9.1, 9.7], "r²SCAN+rVV10": [7.4, 8.4, 9.2], "optB88-vdW": [8.3, 9.2, 9.9], "RPBE": [8.3, 9.3, 9.9], "range": [0.9, 0.9, 0.7], "range_without_RPBE": [0.9, 0.8, 0.7]}}}, "in_rev-vdW-DF2": {"apart": {"AlH*": "Al to 4 Mo; H to 1 Mo", "Al*": "Al to 4 Mo", "H*": "H to 3 Mo"}, "along_the_path": {"before": {"eV_against_the_top_on_the_structures_mesh": -0.03, "parting_Al1–H2_Å": 1.88, "bonded": "Al to 4 Mo; H to 1 Mo"}, "top": {"eV_against_the_top_on_the_structures_mesh": 0.0, "parting_Al1–H2_Å": 2.25, "bonded": "Al to 4 Mo; H to 1 Mo"}, "after": {"eV_against_the_top_on_the_structures_mesh": -0.59, "parting_Al1–H2_Å": 3.92, "bonded": "Al to 4 Mo; H to 3 Mo"}}, "at_the_top": {"bonds_to_the_slab_Å": {"Al1–Mo(s)": [2.61, 2.61, 2.65, 3.25], "H2–Mo(s)": [1.8]}, "bader_charge_e": 0.21, "bader_charges_e": {"Al1": 0.63, "H2": -0.42}, "work_function_eV": {"clean": 4.84, "with_it": 4.66}, "d_band_centre_of_the_bonded_atoms_when_clean_eV": -0.21, "largest_move_of_a_slab_atom_Å": 0.09, "wavenumbers_cm-1": "480i 135 167 281 294 1544", "structure_Å": "Al1 0.00 0.00 1.98; H2 -1.82 1.32 1.82; Mo(s) -0.58 -1.59 -0.01; Mo(s) -1.50 1.06 0.07; Mo(s) 2.14 -1.52 0.06; Mo(s) 1.30 1.06 -0.02"}}, "run_times": ["a search for a fragment's poses with the learned potential PET-MAD (66 atoms): 60 s on 16 vCPUs (AMD EPYC).", "a search for a step's saddles with the learned potential PET-MAD (66 atoms): 373 s on 16 vCPUs (Intel Xeon).", "rev-vdW-DF2 search for a saddle and its ends in our DFT code, with the learned potential PET-MAD choosing the steps, 2 runs (66 atoms): 132 to 929 s each on 16 vCPUs (AMD EPYC, Intel Xeon).", "rev-vdW-DF2 relaxation of a slab in our DFT code (64 atoms): 29 s on 16 vCPUs (AMD EPYC).", "rev-vdW-DF2 single point on a slab in our DFT code, with a search for lower electronic states, 3 runs (64 to 66 atoms): 19 to 364 s each on 16 vCPUs (AMD EPYC, Intel Xeon).", "r²SCAN+rVV10 single point on a slab in our DFT code, with a search for lower electronic states, 2 runs (64 to 66 atoms): 108 to 123 s each on 16 vCPUs (AMD EPYC).", "optB88-vdW single point on a slab in our DFT code, with a search for lower electronic states, 2 runs (64 to 66 atoms): 37 to 66 s each on 16 vCPUs (AMD EPYC, Intel Xeon).", "RPBE single point on a slab in our DFT code, with a search for lower electronic states, 2 runs (64 to 66 atoms): 32 to 34 s each on 16 vCPUs (AMD EPYC).", "searches for saddles and their ends with a learned potential, and not DFT (66 atoms): 12 s on one shared H100.", "rev-vdW-DF2 force constants of an adsorbate by finite differences in our DFT code (66 atoms): 127 s on 16 vCPUs (AMD EPYC)."]}